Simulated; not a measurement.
{"formula": "RuAl2", "space_group": "I4/mmm", "property": "Seebeck coefficient against doping and temperature", "of": {"carriers": "holes"}, "method": {"name": "Boltzmann equation at a constant relaxation time, on HSE06's bands with spin–orbit coupling, as our own script fitted them to its levels and r²SCAN's", "program": "The DFT code and BoltzTraP2 26.3.1", "known_error": "In our tests on five undoped semimetals at 300 K, it had the wrong sign in two, and missed the measured coefficients by 8 to 79 μV/K, while it gave another, Fe₂VAl, a false gap of about 1 eV. In later tests with the DFT code on ScAs and WSi₂, whose bands overlap by over 1 eV, it had the right signs, and missed their small coefficients by up to 7 μV/K. In our tests on 16 doped crystals with gaps under 1 eV in r²SCAN, it missed 66 measured coefficients by 20 μV/K in the median, and nine in ten by under 70."}, "notes": ["BoltzTraP2 interpolated the bands from 507 k-points that symmetry leaves distinct, and misses further points near the edges by about 1 meV.", "In an intermetallic compound of a transition metal, HSE06 can make the gap far too wide.", "The undoped values hang on the gap, and the coefficient above all on the assumption that electrons and holes have the same relaxation time. At 300 K they hold only for a perfect crystal, since a real one's defects can outnumber so few carriers.", "Each mass is that of one parabolic band with as many holes and the same conductivity or Seebeck coefficient. Those are of the holes alone, and count the undoped crystal's own among them.", "The values without an axis are for grains of all orientations side by side.", "While one sign of carrier conducts, the coefficient depends on how the relaxation time changes with energy, and not on its length. The second set of values has scattering in proportion to the density of states, which in doped crystals missed measurements by more, nearly always falling short, and sometimes had the wrong sign.", "Doping only moves the Fermi level in the static crystal's bands, which is crude at 10²¹ per cm³. Phonon drag and polarons are left out, and whether the crystal can be so doped or so heated isn't calculated.", "The remaining notes are on the crystal's structure and ground state.", "A real form can lie above another if it is made at high pressure or temperature. DFT can also misrank two forms, as r²SCAN puts rutile above anatase, and hcp Co above bcc."], "caution": "Some of these results are doubtful; see the notes after them.", "values": {"net_doping_per_cm3": [1e+18, 1e+19, 1e+20, 1e+21], "seebeck_coefficient_microvolt_per_K": {"300 K": [419, 228, 79, 39], "600 K": [347, 319, 154, 74], "900 K": [198, 260, 216, 105]}, "seebeck_coefficient_with_scattering_by_density_of_states_microvolt_per_K": {"300 K": [368, 181, 46, 6], "600 K": [395, 260, 87, 9], "900 K": [284, 260, 127, 19]}, "seebeck_coefficient_by_axis_microvolt_per_K": {"a": {"300 K": [420, 228, 79, 39], "600 K": [321, 319, 156, 74], "900 K": [170, 246, 218, 105]}, "c": {"300 K": [419, 228, 79, 38], "600 K": [375, 318, 151, 74], "900 K": [231, 277, 214, 105]}}, "conductivity_over_relaxation_time_1e18_per_ohm_m_s": {"300 K": [0.13, 1.3, 12, 95], "600 K": [0.25, 1.3, 12, 92], "900 K": [1.6, 2.1, 11, 88]}, "conductivity_over_relaxation_time_by_axis_1e18_per_ohm_m_s": {"a": {"300 K": [0.1, 1.0, 9.5, 78], "600 K": [0.2, 0.98, 9.2, 75], "900 K": [1.3, 1.7, 8.8, 71]}, "c": {"300 K": [0.19, 1.9, 18, 130], "600 K": [0.35, 1.8, 17, 130], "900 K": [2.2, 3.0, 16, 120]}}, "undoped_seebeck_coefficient_microvolt_per_K": {"300 K": 484, "600 K": 256, "900 K": 188}, "undoped_seebeck_coefficient_with_scattering_by_density_of_states_microvolt_per_K": {"300 K": 772, "600 K": 415, "900 K": 286}, "undoped_seebeck_coefficient_by_axis_microvolt_per_K": {"a": {"300 K": 390, "600 K": 212, "900 K": 158}, "c": {"300 K": 599, "600 K": 310, "900 K": 222}}, "undoped_conductivity_over_relaxation_time_1e18_per_ohm_m_s": {"300 K": 0.00074, "600 K": 0.18, "900 K": 1.6}, "undoped_conductivity_over_relaxation_time_by_axis_1e18_per_ohm_m_s": {"a": {"300 K": 0.00061, "600 K": 0.15, "900 K": 1.3}, "c": {"300 K": 0.00099, "600 K": 0.25, "900 K": 2.1}}, "undoped_carriers_of_each_sign_per_cm3": {"300 K": 4400000000000000.0, "600 K": 1.2e+18, "900 K": 1.1e+19}, "fermi_level_below_the_valence_band_top_eV": {"300 K": [-0.06, 0.01, 0.13, 0.41], "600 K": [-0.15, -0.06, 0.11, 0.4], "900 K": [-0.13, -0.1, 0.06, 0.37]}, "conductivity_mass_in_electron_masses": {"300 K": [0.21, 0.21, 0.23, 0.3], "600 K": [0.23, 0.23, 0.24, 0.31], "900 K": [0.25, 0.25, 0.26, 0.32]}, "seebeck_mass_in_electron_masses": {"300 K": [0.56, 0.56, 0.59, 1.3], "600 K": [0.61, 0.62, 0.68, 1.3], "900 K": [0.74, 0.74, 0.81, 1.3]}, "highest_power_factor_over_relaxation_time_1e10_W_per_m_K2_s": {"300 K": 14, "600 K": 51, "900 K": 97}, "doping_at_that_power_factor_per_cm3": {"300 K": 8e+20, "600 K": 1e+21, "900 K": 1e+21}, "seebeck_coefficient_at_that_power_factor_microvolt_per_K": {"300 K": 44, "600 K": 74, "900 K": 105}, "with_a_coefficient_of_at_least_100_microvolt_per_K": {"highest_power_factor_over_relaxation_time_1e10_W_per_m_K2_s": {"300 K": 8.4, "600 K": 42}, "doping_at_that_power_factor_per_cm3": {"300 K": 4e+19, "600 K": 4e+20}, "seebeck_coefficient_at_that_power_factor_microvolt_per_K": {"300 K": 128, "600 K": 100}}, "gap_of_these_bands_eV": 0.45}, "structure": {"cell": {"a": 3.122, "c": 8.445}, "sites": [["Ru", "2a", 0, 0, 0], ["Al", "4e", 0, 0, 0.3409]], "relaxed_in": "r²SCAN", "starting_structure": "a calculated one from the Materials Project"}, "ground_state": {"method": "r²SCAN", "program": "dft", "energy_above_hull_meV_per_atom": 20, "magnetic_order": "none"}, "notes_on_the_results": {"notes": ["The bands are r²SCAN's, corrected by a fit to HSE06's own levels at 78 k-points. Near the edges the fit misses a point that is left out of it by about 2 meV, on average.", "The bands have a gap of 0.45 eV, against an overlap of 0.05 eV in r²SCAN with spin–orbit coupling.", "Within 0.3 eV of their top, the valence bands have maxima at a point near k = (0.23, 0.23, 0) (4 valleys) and at a point near k = (0.5, 0.35, 0.5) (8 valleys, 0.26 eV lower). Here k is in the reciprocal axes of the conventional cell. Valleys with a barrier of under 15 meV between them count as one.", "If the real crystal has a gap, even HSE06 may leave it too narrow or closed, since the structure was relaxed without one, which can move the bonds that set it.", "The undoped crystal's own electrons and holes change the coefficient by 10 μV/K or more up to 10¹⁸ per cm³ at 600 K and up to 10¹⁹ at 900 K, and the second set's often at heavier doping and lower temperature too. Those values hang on the gap, and on giving electrons and holes the same relaxation time.", "The highest power factor is sought among the dopings of 10¹⁷ to 10²¹ per cm³ that give the coefficient the carriers' own sign, and leave the Fermi level within 0.5 eV of the gap. At 600 and 900 K it is still rising at one of those limits. At 300 and 600 K its coefficient is under 100 μV/K in size, so the carriers' own conduction of heat would leave a poor thermoelectric.", "The remaining notes are on the crystal's structure and ground state.", "The crystal lies 20 meV per atom above another structure of this formula, one from the Materials Project in space group Fddd.", "The ground state's bands, in r²SCAN, touch or overlap only slightly, and that functional can close a real gap."]}, "run_times": {"this_property": ["r²SCAN+SOC single point with band energies, 5 runs (3 atoms, 1,200 k-points): from 9 s (bands at 17 k-points) to 12 s (bands at 83 k-points) on 4 vCPUs (AMD EPYC), summing to 52 s.", "r²SCAN+SOC single point with band energies, 2 runs (3 atoms, 1,200 k-points): 5 s (bands at 250 k-points) and 8 s (bands at 253 k-points) on 16 vCPUs (AMD EPYC).", "Gaussian-process model of a hybrid's correction to the bands, 3 runs: 1 to 2 s each on 4 vCPUs (AMD EPYC), summing to 4 s.", "HSE06+SOC single point with band energies, 2 runs (3 atoms, 243 k-points, light settings): 18 s (bands at 28 k-points) and 20 s (bands at 20 k-points) on 16 vCPUs (AMD EPYC).", "BoltzTraP2, band interpolation and Boltzmann transport (3 atoms, 2 bands, 507 irreducible k-points): 36 s on 4 vCPUs (AMD EPYC).", "BoltzTraP2, band interpolation and search for valleys (3 atoms, 2 bands, 507 irreducible k-points): 33 s on 4 vCPUs (AMD EPYC).", "Together these used 22 vCPU-minutes."]}}